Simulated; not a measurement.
{"formula": "Ce2Ni2Sn", "space_group": "Immm", "property": "phonon-limited electrical resistivity", "method": {"name": "An attempt at harmonic phonons and their coupling to each spin's electrons by linear response in PBEsol, without spin–orbit coupling, and then at the Boltzmann equation with the spins held as they came out, whose result our own script scales to the converged plasma energies", "program": "dft"}, "notes": ["Magnons and disorder of the spins are left out. They add to the resistivity and mix the two spins' currents, the more so the nearer the ordering temperature is, which isn't calculated here. PBEsol treats the f electrons of Ce as ordinary band electrons, which is wrong where they are nearly localised. Spin–orbit coupling, which mixes the spins, is left out too, and may matter with Ce.", "These numbers are for spins that are held in order, which can itself make directions differ. If the real crystal orders only below 300 K, or not at all, then at 300 K its current isn't polarised, and any disordered moments may scatter more than the phonons do.", "It's in PBEsol since we don't run r²SCAN's linear response on magnets.", "The remaining notes are on the crystal's structure and ground state.", "A real form can lie above another if it is made at high pressure or temperature. DFT can also misrank two forms, as r²SCAN puts rutile above anatase, and hcp Co above bcc.", "r²SCAN leaves the 4f electron of trivalent Ce at the Fermi level, which can make an insulator a metal. A partly filled 4f shell has several states in r²SCAN, and a calculation can end in one that is up to 0.1 eV per atom above the lowest.", "r²SCAN can give a metal moments that are too large, or that the real one lacks, and can choose the wrong order."], "caution": "Some of these results are doubtful; see the notes after them.", "structure": {"cell": {"a": 4.349, "b": 5.735, "c": 8.469}, "sites": [["Ce", "4i", 0, 0, 0.3], ["Ni", "4g", 0, 0.2863, 0], ["Sn", "2b", 0, 0.5, 0.5]], "relaxed_in": "r²SCAN", "starting_structure": "a calculated one from the Materials Project"}, "values": {"resistivity_300K_microohm_cm": null}, "measured": ["The measured Néel temperature of its Ce atoms is 4.7 K, by magnetisation and resistivity (Fourgeot et al., Journal of Alloys and Compounds, 1995)."], "ground_state": {"method": "r²SCAN", "program": "dft", "energy_above_hull_meV_per_atom": 53, "magnetic_order": "ferromagnetic"}, "notes_on_the_results": {"notes": ["No value is given. PBEsol loses or turns 74% of its moments, so the response would be of another state than the ground state's. Either state may be the real one.", "Its moments change by 71% with the smearing and k-points of the linear response, so they are too fragile for it. Its Fermi surface has features that are too fine for the mesh. The run's numbers follow all the same. They may be far off.", "The DFT code relaxed the crystal again in PBEsol, starting from the ground state's magnetic order, where its volume is 7.7% smaller and its cell's proportions change by 11%. The moments within its atoms' spheres are 75% below the ground state's, and its net moment is 0.58 μB per formula unit, against the ground state's 2.01. Linear response gave its harmonic phonons and their coupling to each spin's electrons, on a mesh that stands for a supercell 12 Å wide.", "With the spins held as they came out, the Boltzmann equation gives a perfect crystal 63.1 μΩ cm from phonons at 300 K, as the inverse of its mean conductivity. It is 84.6 along a, 57.3 along b and 54.8 along c. The mean free path, weighted by the current, is 2.71 nm. That is so short that a real crystal's resistivity would begin to saturate.", "Carriers, in PBEsol: those of the majority spin have a plasma energy of 1.61 eV and 1.75 states per eV per atom, with λ = 0.37 and λ_tr = 0.45. Those of the minority have a plasma energy of 2.25 eV and 0.60 states per eV per atom, with λ = 0.46 and λ_tr = 0.47. λ_tr counts each collision by how much it turns the current.", "By Ziman's formula, each spin's conductivity goes as its plasma energy squared over λ_tr. If only phonons scatter, and no collision flips a spin, the current's spin polarisation is then −30% in the mean over directions, and runs from −38% to −27% with the direction.", "By Drude's formula, the resistivity is scaled from the plasma energies on the Fermi surface's mesh to the converged ones. On half as many points along each axis of that mesh, it differs by up to 1%. For a spin that carries much of the current, the density of states on the mesh for the Fermi surface is 18% above the converged one, so λ is probably about as much too high. The phonons' own mesh wasn't refined. At q = (0, 0.5, 0.5) and q = (0.5, 0, 0.5) in the reciprocal axes of the cell that is given, where a distortion would double the primitive cell, the phonons are merely interpolated, so an instability there could be missed.", "The remaining notes are on the crystal's structure and ground state.", "Another structure of this formula, one built by analogy with a form of Pu₂Ni₂Sn, in space group P4/mbm, lies 27 meV per atom below the crystal."], "on_the_method": {"known_error": "It leaves out magnons and disorder of the spins, and in our tests it gave 0.24 to 0.79 times the measured resistivities of seven magnets that are ordered at 300 K, and Fe's current a polarisation of 21%, against 77% measured in a film (arXiv:2412.20531), but no crystal in those tests has f electrons among its bands. Those runs had passed the checks that this one failed."}}, "run_times": {"this_property": ["PBEsol single point, 2 runs (5 atoms, spin-polarised): 13 s (96 k-points) and 41 s (1,008 k-points) on 4 vCPUs (Intel Xeon).", "PBEsol relaxation, 2 runs (5 atoms, spin-polarised): 16 s (500 k-points, 4 steps) and 21 s (432 k-points, 11 steps) on 16 vCPUs (Intel Xeon).", "PBEsol DFPT electron–phonon coupling with its ground state and Boltzmann resistivity (5 atoms, 432 k-points, 16-point q-mesh, 8,192-point fine k- and q-mesh, spin-polarised): 18 min on 60 vCPUs (AMD EPYC).", "Together these used 18 vCPU-hours."]}}